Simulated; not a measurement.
{"formula": "ThFe5P3", "space_group": "Pnma", "property": "relaxed structure and formation energy", "method": {"name": "r²SCAN", "program": "our DFT code", "known_error": "On magnetic metals in our tests, it missed measured formation enthalpies by 0.08 eV per atom and volumes by 2% on average. Its competing phases and elements may have used any of our builds. Put on one zero, their energies agreed within 0.13 meV per atom in nine of ten, but about one magnetic run in fifty ended in another state."}, "notes": ["A learned potential took the relaxation's first steps, and DFT finished it. No distortion of lower symmetry was looked for, except any that an order of spins or orbitals brings, so the crystal may be unstable against one.", "The values with spin–orbit coupling rest on a further run, with no atom moved and the spins started along c. All the others leave it out. In our tests on ThN and ThTe, the coupling raised the formation energy by 0.01 eV per atom in our DFT code, but by 0.06 and 0.03 in VASP.", "The hull is built from a list of measured and predicted phases of these elements, in the same method. Most of those were relaxed by a learned potential and then loosely by DFT, which in a few left the potential's cell as it was.", "In our tests the cohesive energies of 22 transition metals missed by 0.4 eV per atom on average, and a compound carries its elements' errors in proportion.", "In our tests the cohesive energies of Th to Cm missed by up to 1 eV per atom.", "The states at the Fermi level are averaged over about 0.1 eV.", "A label such as Fe1 counts that element's sites, in the structure's order.", "Our list of phases has no other structure of this formula, so none was compared.", "r²SCAN puts the magnetic metals Cr, Fe and Co too low in energy beside many of their compounds, so one that has been made can seem unstable, most of all where that element is among its competing phases. In our tests, the formation energies of CoSb, Co₂P, Zr₂Co, HfCo₂, FeGe, FeSi and Cr₃Si lay about 0.1 to 0.2 eV per atom above measured ones, but those of Pt's alloys with Cr or Fe (CrPt₃, FePt, FePt₃ and Fe₃Pt) lay about as far below.", "Thorium has no stable isotope, so this crystal is radioactive.", "r²SCAN can give a metal moments that are too large, or that the real one lacks, and can choose the wrong order."], "caution": "Some of these results are doubtful; see the notes after them.", "structure": {"cell": {"a": 11.894, "b": 3.879, "c": 10.746}, "sites": [["Th", "4c", 0.2025, 0.25, 0.0979], ["Fe", "4c", 0.1959, 0.25, 0.8069], ["Fe", "4c", 0.1771, 0.25, 0.3917], ["Fe", "4c", 0.4374, 0.25, 0.9767], ["Fe", "4c", 0.4776, 0.25, 0.2071], ["Fe", "4c", 0.5028, 0.25, 0.5837], ["P", "4c", 0.1158, 0.25, 0.6041], ["P", "4c", 0.3899, 0.25, 0.7706], ["P", "4c", 0.3835, 0.25, 0.4071]], "relaxed_in": "r²SCAN", "before_relaxation": {"source": "a calculated one from the Materials Project", "space_group": "Pnma", "cell": {"a": 11.91, "b": 3.726, "c": 10.417}, "sites": [["Th", "4c", 0.2033, 0.25, 0.0808], ["Fe", "4c", 0.1741, 0.25, 0.778], ["Fe", "4c", 0.1995, 0.25, 0.3792], ["Fe", "4c", 0.4333, 0.25, 0.9658], ["Fe", "4c", 0.4886, 0.25, 0.2057], ["Fe", "4c", 0.4892, 0.25, 0.5965], ["P", "4c", 0.1095, 0.25, 0.5774], ["P", "4c", 0.369, 0.25, 0.7744], ["P", "4c", 0.3964, 0.25, 0.3925]]}}, "values": {"formation_energy_eV_per_atom": -0.555, "energy_above_hull_meV_per_atom": 63, "cohesive_energy_eV_per_atom": 4.94, "band_gap_eV": 0.0, "states_at_fermi_level_per_eV_per_atom": 0.49, "unenhanced_sommerfeld_coefficient_mJ_per_K2_per_mol_of_atoms": 1.15, "density_g_per_cm3": 8.09, "volume_Å3_per_atom": 13.77, "magnetic_order": "ferromagnetic", "kind_of_order_is_decided_in_this_method": false, "net_moment_μB_per_formula_unit": 11.94, "formation_energy_with_spin_orbit_eV_per_atom": -0.556, "band_gap_with_spin_orbit_eV": 0.0, "states_at_fermi_level_with_spin_orbit_per_eV_per_atom": 0.49, "dimensions_of_bonding": 3, "is_polar": false, "nearest_neighbours_Å": {"Fe–P": 2.29, "Th–P": 2.9}, "neighbours": {"Th": "6 P (4 at 2.90 and 2 at 3.00 Å) and 12 Fe at 3.07 to 3.48 Å [ThP₆ trigonal prism; 1 more P at 3.79 Å]", "Fe1": "4 P (1 at 2.34, 1 at 2.38 and 2 at 2.41 Å), 3 Fe (1 at 2.58 and 2 at 2.62 Å) and 3 Th (1 at 3.13 and 2 at 3.20 Å) [FeP₄ tetrahedron, angles 104 to 117°; 2 more Fe at 3.03 Å]", "Fe2": "4 P (1 at 2.40, 1 at 2.46 and 2 at 2.47 Å), 5 Fe (2 at 2.54, 1 at 2.60 and 2 at 2.62 Å) and 3 Th (1 at 3.17 and 2 at 3.27 Å) [FeP₄ tetrahedron, angles 104 to 114°; 1 more Fe at 3.18 Å]", "Fe3": "4 P (2 at 2.29 and 2 at 2.46 Å), 5 Fe (2 at 2.50, 1 at 2.52 and 2 at 2.54 Å) and 1 Th at 3.08 Å [2 more Fe at 2.95 Å]", "Fe4": "5 P (1 at 2.42, 2 at 2.49 and 2 at 2.51 Å), 8 Fe (2 at 2.52 to 2.60 and 6 at 2.95 to 3.03 Å) and 2 Th at 3.40 and 3.48 Å", "Fe5": "4 P (3 at 2.37 and 1 at 2.42 Å), 5 Fe (1 at 2.58, 2 at 2.65 and 2 at 2.98 Å) and 3 Th (1 at 3.07 and 2 at 3.12 Å) [FeP₄ tetrahedron]", "P1 and P2": "7 Fe at 2.29 to 2.51 Å and 2 Th at 2.90 Å", "P3": "7 Fe at 2.37 to 2.46 Å and 2 Th at 3.00 Å"}, "shortest_distances_of_other_pairs_Å": {"Th–Th": 3.88}, "lowest_mixture_of_other_formulas": [{"formula": "Fe3P", "space_group": "I-4", "share_of_atoms": 0.741, "formation_energy_eV_per_atom": -0.264, "structure_is_from": "the Materials Project"}, {"formula": "Th3P4", "space_group": "I-43d", "share_of_atoms": 0.259, "formation_energy_eV_per_atom": -1.63, "structure_is_from": "the Materials Project"}], "energy_above_that_mixture_meV_per_atom": 63}, "notes_on_the_results": {"notes": ["The crystal's relaxation moved far from the starting structure.", "Through its 6 P, Th shares faces with 2 Th, edges with 12 Fe, and corners with 18 Fe. Through their 4 P, Fe1, Fe2 and Fe5 each share edges with 3 Th and 5 Fe, and corners with 2 Th and 14 Fe (Fe–P–Fe 85 to 154°). Through its 4 P, Fe3 shares edges with 1 Th and 7 Fe, and corners with 6 Th and 10 Fe (Fe–P–Fe 85 to 138°). Through its 5 P, Fe4 shares edges with 2 Th and 10 Fe, and corners with 6 Th and 10 Fe (Fe–P–Fe 114 to 139°).", "The formation energy is relative to fcc Th, ferromagnetic bcc Fe and black P (measured enthalpies usually start from red P or else from white P, which lies higher).", "The relaxed crystal is itself among the listed phases, one from the Materials Project, and the Materials Project or the COD lists a sample in its space group.", "The magnetic order is undecided, since the lowest states are too close to rank with confidence."]}, "run_times": {"relaxation_and_ground_state": ["The learned potential PET-OMat, first guess at the structure, which DFT may not use (36 atoms): 16 s on 4 vCPUs (Intel Xeon).", "Our DFT code, r²SCAN single point, with its SCF unconverged, 5 runs (36 atoms, spin-polarised): from 15 min (20 k-points) to 48 min (84 k-points, light settings) on 4 vCPUs, summing to 2.7 h.", "Our DFT code, r²SCAN single point, with its SCF unconverged, 22 runs (36 atoms, 84 k-points, spin-polarised, light settings): 4.0 to 19 min each on 16 vCPUs, summing to 3.2 h.", "Our DFT code, r²SCAN single point, 26 runs (spin-polarised): from 22 s to 5.0 min (both of those: 36 atoms, 84 k-points, light settings) on one H100 GPU, summing to 53 min.", "Our DFT code, r²SCAN single point, 3 runs (36 atoms, 84 k-points, spin-polarised, light settings): 9.0 to 16 min each on 4 vCPUs, summing to 38 min.", "Our DFT code, r²SCAN single point, 22 runs (36 atoms, 84 k-points, spin-polarised, light settings): 3.1 to 12 min each on 32 vCPUs, summing to 2.7 h.", "Our DFT code, r²SCAN single point, 5 runs (36 atoms, 84 k-points, spin-polarised, light settings): 6.3 to 11 min each on 16 vCPUs, summing to 39 min.", "Our DFT code, r²SCAN relaxation (36 atoms, 90 k-points, spin-polarised, 13 steps): 11 s on one H100 GPU.", "Our DFT code, r²SCAN single point, 5 runs (36 atoms, light settings): from 17 s (84 k-points) to 64 s (84 k-points, spin-polarised) on 16 vCPUs, summing to 3.1 min.", "Our DFT code, r²SCAN single point, 11 runs (36 atoms, spin-polarised, light settings): from 61 s to 6.5 min (both of those: 84 k-points) on 4 vCPUs, summing to 22 min.", "Our DFT code, r²SCAN single point, 3 runs (36 atoms, spin-polarised): from 4 s (108 k-points, light settings) to 5 s (180 k-points) on one H100 GPU, summing to 13 s.", "Our DFT code, r²SCAN single point, 54 runs (spin-polarised): from 22 s to 3.4 min (both of those: 36 atoms, 84 k-points, light settings) on 16 vCPUs, summing to 68 min.", "Our DFT code, r²SCAN single point (36 atoms, 20 k-points, spin-polarised): 2.3 min on 4 vCPUs (Intel Xeon).", "Our DFT code, r²SCAN relaxation, 13 runs (36 atoms): from 38 s (84 k-points, 7 steps) to 12 min (84 k-points, spin-polarised, 14 steps) on 16 vCPUs, summing to 54 min.", "Our DFT code, r²SCAN single point with band energies (36 atoms, 180 k-points, bands at 120 k-points, spin-polarised): 2.5 min on 16 vCPUs (Intel Xeon).", "Our DFT code, r²SCAN single point with density of states (36 atoms, 48 k-points, 384-point k-mesh for the density of states, spin-polarised): 66 s on 16 vCPUs (AMD EPYC).", "Our DFT code, r²SCAN+SOC single point with density of states (36 atoms, 48 k-points, 384-point k-mesh for the density of states): 11 min on 16 vCPUs (Intel Xeon).", "Together these used 199 vCPU-hours and 54 min of an H100."]}}